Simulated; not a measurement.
{"formula": "TbCo3B2", "space_group": "P6/mmm", "property": "magnetic moments under pressure", "method": {"name": "r²SCAN, from cells of slightly less and more volume with the shape and atoms relaxed, at 0 K", "program": "our DFT code", "known_error": "In our tests of r²SCAN on three strongly magnetic metals, the net moment's fall with pressure was within 12% of the measured one in two of them, but three times too small in YFe₂, and in 29 crystals whose d ln m/d ln V was 1 or more, another meta-GGA found no magnetic order in half, and typically differed by a factor of two in the rest; none of those tests used our PAW files with 4f in the core."}, "notes": ["The remaining notes are on the crystal's structure and ground state.", "Tb is calculated as trivalent, with its 4f electrons held in the core, so their moment and levels are left out. Its PAW file is pslibrary's, regenerated with an added f projector that was set by agreement with VASP.", "r²SCAN puts the magnetic metals Cr, Fe and Co too low in energy beside many of their compounds, so one that has been made can seem unstable, most of all where that element is among its competing phases.", "r²SCAN can give a metal moments that are too large, or that the real one lacks, and can choose the wrong order."], "structure": {"cell": {"a": 5.037, "c": 2.938}, "sites": [["Tb", "1a", 0, 0, 0], ["Co", "3g", 0.5, 0, 0.5], ["B", "2c", "1/3", "2/3", 0]], "relaxed_in": "r²SCAN", "starting_structure": "a measured one from the Crystallography Open Database"}, "values": {"log_moment_slope_with_log_volume": 3.08, "hydrostatic_bulk_modulus_GPa": 207}, "ground_state": {"method": "r²SCAN", "program": "our DFT code", "energy_above_hull_meV_per_atom": 27, "magnetic_order_without_4f_moments": "antiferromagnetic"}, "notes_on_the_results": {"notes": ["With 2% less and more volume (steps of 0.02 in ln V), and the shape and atoms relaxed, in the same magnetic order, the pressure changes by +4.34 and −3.96 GPa, which is a bulk modulus of 207 GPa. Each 1% of volume changes a by 0.32% and c by 0.36%.", "The integral of the spin density's size, which is 0.35 μB per atom, changes by −5.95% when squeezed and by +6.37% when stretched, so d ln m/d ln V is 3.08."]}, "run_times": {"this_property": ["Our DFT code, r²SCAN relaxation in a fixed cell, 6 runs (12 atoms, 672 k-points, spin-polarised): from 28 s (1 step) to 43 s (3 steps) on 16 vCPUs (AMD EPYC), summing to 3.5 min."]}}